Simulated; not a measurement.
{"formula": "CoRh2Te4", "space_group": "C2/m", "property": "relaxed structure and formation energy", "method": {"name": "r²SCAN", "program": "dft", "known_error": "On magnetic metals in our tests, it missed measured formation enthalpies by 0.08 eV per atom and volumes by 2% on average. Its competing phases and elements may have used any of our builds. Put on one zero, their energies agreed within 0.13 meV per atom in nine of ten, but about one magnetic run in fifty ended in another state."}, "notes": ["A learned potential took the relaxation's first steps, and DFT finished it. No distortion of lower symmetry was looked for, except any that an order of spins or orbitals brings, so the crystal may be unstable against one.", "The values with spin–orbit coupling rest on a further run, with no atom moved and the spins started along c. All the others leave it out.", "The hull is built from a list of measured and predicted phases of these elements, in the same method. Most of those were relaxed by a learned potential and then loosely by DFT, which in a few left the potential's cell as it was.", "In our tests the cohesive energies of 22 transition metals missed by 0.4 eV per atom on average, and a compound carries its elements' errors in proportion.", "The states at the Fermi level are averaged over about 0.1 eV.", "A label such as Te1 counts that element's sites, in the structure's order.", "The formation energy is relative to ferromagnetic fcc Co (lower in r²SCAN than its usual form), fcc Rh and trigonal Te.", "Our list of phases has no other structure of this formula, so none was compared.", "r²SCAN can give a metal moments that are too large, or that the real one lacks, and can choose the wrong order.", "r²SCAN puts the magnetic metals Cr, Fe and Co too low in energy beside many of their compounds, so this crystal's energy above the hull may be too high."], "values": {"formation_energy_eV_per_atom": -0.335, "energy_above_hull_meV_per_atom": 67, "cohesive_energy_eV_per_atom": 3.86, "band_gap_eV": 0.0, "states_at_fermi_level_per_eV_per_atom": 0.26, "unenhanced_sommerfeld_coefficient_mJ_per_K2_per_mol_of_atoms": 0.62, "density_g_per_cm3": 8.35, "volume_Å3_per_atom": 22.03, "magnetic_order": "antiferromagnetic", "kind_of_order_is_decided_in_this_method": true, "net_moment_μB_per_formula_unit": 0.0, "formation_energy_with_spin_orbit_eV_per_atom": -0.326, "band_gap_with_spin_orbit_eV": 0.0, "states_at_fermi_level_with_spin_orbit_per_eV_per_atom": 0.26, "dimensions_of_bonding": 3, "is_polar": false, "nearest_neighbours_Å": {"Rh–Te": 2.65, "Co–Te": 2.71}, "neighbours": {"Co": "6 Te (4 at 2.71 and 2 at 2.74 Å) and 2 Rh at 2.77 Å [CoTe₆ octahedron, angles 84 to 96°]", "Rh": "6 Te (3 at 2.65, 1 at 2.71 and 2 at 2.73 Å) and 1 Co at 2.77 Å [RhTe₆ octahedron, angles 81 to 99°]", "Te1": "3 Rh at 2.65 Å and 1 Co at 2.74 Å", "Te2": "3 Rh (1 at 2.71 and 2 at 2.73 Å) and 2 Co at 2.71 Å"}, "shortest_distances_of_other_pairs_Å": {"Rh–Rh": 3.93}, "lowest_mixture_of_other_formulas": [{"formula": "RhTe2", "space_group": "C2/m", "share_of_atoms": 0.857, "formation_energy_eV_per_atom": -0.469, "structure_is_by_analogy": true}, {"formula": "Co", "share_of_atoms": 0.143}], "energy_above_that_mixture_meV_per_atom": 67}, "structure": {"cell": {"a": 12.915, "b": 4.039, "c": 6.971, "beta": 121.99}, "sites": [["Co", "2a", 0, 0, 0], ["Rh", "4i", 0.2529, 0, 0.2607], ["Te", "4i", 0.1279, 0, 0.4634], ["Te", "4i", 0.372, 0, 0.0374]], "relaxed_in": "r²SCAN", "before_relaxation": {"source": "a calculated one from the Alexandria database", "space_group": "C2/m", "cell": {"a": 12.715, "b": 4.018, "c": 6.927, "beta": 121.52}, "sites": [["Co", "2a", 0, 0, 0], ["Rh", "4i", 0.2597, 0, 0.2734], ["Te", "4i", 0.1181, 0, 0.45], ["Te", "4i", 0.3727, 0, 0.0303]]}}, "notes_on_the_results": {"notes": ["Through its 6 Te, Co shares faces with 2 Rh, edges with 2 Co, and corners with 12 Rh. Through its 6 Te, Rh shares a face with 1 Co, edges with 6 Rh, and corners with 6 Co.", "The RhTe₂ in the mixture lies 37 meV per atom below a measured form, which is in space group Pa-3 (COD 4124648).", "Its electrons could fill whole bands, but these overlap the next by at least 1.13 eV."]}, "run_times": {"relaxation_and_ground_state": ["The learned potential PET-OMat, first guess at the structure, which DFT may not use (7 atoms): 8 s on 4 vCPUs (Intel Xeon).", "r²SCAN single point, 7 runs (7 atoms): from 9 s (225 k-points, light settings) to 15 s (240 k-points, spin-polarised, light settings) on 4 vCPUs (AMD EPYC), summing to 88 s.", "r²SCAN single point, 12 runs (spin-polarised): from 10 s (7 atoms, 288 k-points, light settings) to 64 s (28 atoms, 60 k-points, light settings) on 16 vCPUs, summing to 5.6 min.", "r²SCAN relaxation, 3 runs (spin-polarised): from 24 s (7 atoms, 288 k-points, 7 steps) to 43 s (14 atoms, 288 k-points, 5 steps) on 16 vCPUs (AMD EPYC), summing to 1.8 min.", "r²SCAN single point with band energies (14 atoms, 288 k-points, bands at 232 k-points, spin-polarised): 71 s on 16 vCPUs (AMD EPYC).", "r²SCAN single point with density of states (14 atoms, 100 k-points, 800-point k-mesh for the density of states, spin-polarised): 44 s on 16 vCPUs (AMD EPYC).", "r²SCAN+SOC single point with density of states (14 atoms, 100 k-points, 800-point k-mesh for the density of states): 2.2 min on 16 vCPUs (AMD EPYC).", "Together these used 3.2 vCPU-hours."]}}